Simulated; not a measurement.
{"material": "amorphous SiO₂/largely crystalline HfO₂ with an oxide layer of 75% Al and 25% Ga", "family": "dipole layers between amorphous silica and largely crystalline hafnia", "design": {"dopant": "Ga", "codopant": "Al", "share": 75}, "added_cations_1e14_per_cm2": {"Al": 5.44, "Ga": 1.81}, "method": "Learned potentials made this structure. NEP89 quenched the two films, and PET-MAD relaxed them, and then, with every mass set to 25 u, melted the middle of the stack at 5000 K, held it at 3200 K for 4.5 ps, cooled it to 1400 K in 9 ps and then to 100 K, and relaxed it. r²SCAN at 500 eV (PAW, Γ point, dipole correction) then relaxed it for up to 12 steps, towards 0.12 eV/Å. Atoms tagged 0 stayed where the potentials put them, and those tagged 2 moved as one body. The undoped stacks' and crystalline oxides' values were calculated beforehand in the DFT code, with the same PAW files. A threshold shift is the vacuum step of a blank, which is the same stack with a layer of HfO₂, less this stack's.", "check_against_measurements": "This method missed its check: for six elements, differences between mean shifts were 0.32 V off, where 0.25 was allowed and predicting no change gives 0.44. That supports a large change's direction, and not its size. The other quantities are unchecked. Measured with Al alone, in other stacks: +40 mV for each 10¹⁴/cm² (Suarez-Segovia et al., IEEE Electron Device Letters), and +0.12 V for 0.56 nm of its oxide (Zheng et al., IEEE Transactions on Electron Devices, 2022). No measured shift was compared for Ga.", "limits": "There is no silicon channel, gate metal or fixed charge, and the layer was put at the interface by hand. The potentials have no explicit long-range electrostatics. PET-MAD's energies favour large dipoles more than r²SCAN's do, so it probably exaggerates differences between layers. The slab's free faces can set its gap. The melt's height is fixed by an assumed volume for each oxide, which the added thickness mostly repeats.", "note": "This is one small glass. Its step scatters from glass to glass by 0.6 to 1.2 V, depending on the layer, so only the mean of many is a prediction. A state's shares are as the DFT code divides it among the atoms, and another division would give other shares.", "zero_of_the_shifts": "The blank only adds HfO₂ to HfO₂, which should shift nothing, yet its vacuum step lies 0.26 ± 0.05 V from that of the stack with no layer, for an unknown cause. So the zero of these shifts is unsure by about that much, and those from the blank were mostly more negative than the measured ones.", "threshold_shift_of_all_cells_V": {"mean": 0.193, "standard_error": 0.076, "cells": 128, "mean_from_the_stack_with_no_layer": 0.458}, "r2SCAN": {"vacuum_step_hafnia_less_silica_eV": -1.4, "slab_gap_eV": 4.38, "highest_filled_state_shares": {"O": 0.95, "Si": 0.01, "Hf": 0.03, "Al": 0.01, "Ga": 0.0}, "lowest_empty_state_shares": {"O": 0.4, "Si": 0.0, "Hf": 0.6, "Al": 0.0, "Ga": 0.0}, "threshold_shift_V": -0.244, "largest_force_left_eV_per_angstrom": 0.06, "dopants": {"Al": {"effective_coordination_number": 4.11, "oxygen_bond_angstrom": 1.786, "share_of_its_oxygens_on_Si": 0.38, "share_of_its_oxygens_on_Hf": 0.67}, "Ga": {"effective_coordination_number": 4.3, "oxygen_bond_angstrom": 1.914, "share_of_its_oxygens_on_Si": 0.56, "share_of_its_oxygens_on_Hf": 0.33}}, "Si_O_Si_bridges": 41, "oxygens_on_one_Si": 13, "O_O_bonds": 0}, "structure_from_the_learned_potentials": {"cell_angstrom": [10.5, 10.5, 28.0], "elements": "O Si Si O O Si Si O O Si O O Si O O O O O Si O O O O O O O O O Si O O Si O O O Si Si O O O Si O O O Si O O Si O O Si Si Si O Si O O O O Si O O Si Si Si O Si Si O O O O O O Hf O Hf Hf O O O O Hf Hf O Hf O O O O O O Hf Hf O O Hf Hf O O Hf O O Hf Hf O O O O Hf Hf O O Hf O O Hf O O O O O Hf O O Hf O Hf O Hf O O O O Hf O O O Hf O O O O Hf Al Ga O O Al O O Al O Al O O Al O O Ga O O Al O", "tags": "01110100000101101000111101010101000000001111011110100011100101011101100111221122212122111222121122112212222111121121112212121211122222121122112111111111111111111111", "positions_angstrom": [[0.079, 10.281, 7.496], [0.238, 5.548, 15.883], [6.95, 5.544, 10.757], [1.195, 3.767, 9.683], [1.404, 2.57, 7.293], [6.625, 3.116, 8.983], [5.028, 10.358, 6.861], [2.867, 2.865, 5.182], [10.083, 4.404, 7.516], [9.795, 4.608, 5.905], [2.537, 8.238, 8.265], [7.688, 2.419, 9.99], [1.362, 2.436, 5.671], [9.098, 8.447, 11.752], [4.613, 0.163, 10.813], [9.0, 10.304, 5.337], [7.858, 6.797, 10.249], [5.268, 10.115, 8.44], [1.043, 3.939, 8.092], [8.203, 4.44, 5.554], [8.858, 9.097, 9.102], [5.58, 6.149, 11.39], [2.16, 4.251, 12.234], [0.565, 10.198, 11.869], [4.459, 1.349, 6.557], [8.796, 1.066, 12.23], [0.972, 0.906, 5.281], [4.642, 8.092, 9.88], [0.024, 10.211, 5.859], [3.086, 6.176, 14.142], [4.045, 9.175, 6.328], [4.596, 1.794, 10.787], [6.815, 3.069, 7.337], [0.403, 8.743, 5.338], [2.076, 5.134, 7.698], [9.358, 0.05, 8.549], [3.682, 5.298, 7.92], [0.218, 3.483, 5.144], [10.279, 6.094, 5.455], [7.656, 1.917, 5.218], [4.279, 6.706, 10.611], [1.093, 7.803, 13.066], [7.485, 4.57, 11.978], [3.052, 2.244, 10.854], [0.621, 7.326, 6.078], [3.848, 5.58, 9.511], [5.204, 2.412, 9.4], [5.354, 9.529, 9.944], [6.824, 9.262, 10.584], [2.228, 7.192, 5.867], [10.436, 8.874, 12.58], [4.264, 2.882, 6.028], [7.805, 0.562, 6.082], [8.265, 0.832, 7.628], [10.215, 0.975, 11.375], [0.535, 2.311, 11.682], [6.625, 4.694, 9.414], [6.435, 10.212, 6.078], [4.238, 3.925, 7.286], [2.697, 7.508, 13.152], [4.31, 6.599, 7.166], [0.749, 7.9, 10.344], [3.308, 7.849, 6.876], [1.762, 3.192, 11.111], [1.102, 7.906, 8.877], [9.941, 0.888, 9.778], [7.058, 3.302, 5.766], [8.194, 8.38, 10.428], [3.149, 7.026, 11.686], [5.545, 3.432, 5.149], [0.199, 7.421, 7.662], [8.007, 5.426, 14.859], [1.391, 0.4, 18.746], [3.042, 3.647, 15.082], [4.106, 3.845, 21.33], [0.224, 3.847, 22.804], [8.424, 0.636, 17.477], [6.366, 9.456, 15.669], [5.522, 5.6, 20.847], [2.992, 5.594, 21.042], [2.666, 0.343, 22.853], [4.401, 9.188, 16.58], [6.77, 2.094, 22.43], [0.522, 5.894, 18.772], [8.243, 5.595, 21.042], [6.771, 9.093, 22.431], [1.773, 4.08, 18.939], [4.44, 0.36, 19.173], [0.508, 4.848, 14.501], [7.915, 7.343, 22.854], [5.475, 3.848, 22.802], [5.519, 2.097, 20.845], [3.028, 3.993, 17.236], [1.521, 9.092, 22.432], [9.627, 5.045, 17.024], [9.629, 3.874, 19.282], [1.52, 5.593, 22.433], [4.107, 7.345, 21.332], [9.584, 7.324, 19.164], [10.102, 9.979, 16.929], [1.52, 2.094, 22.43], [0.225, 0.347, 22.804], [5.51, 4.286, 14.364], [9.358, 3.844, 21.33], [9.357, 7.346, 21.331], [0.224, 7.349, 22.806], [0.27, 2.098, 20.847], [1.578, 5.462, 16.831], [9.741, 2.242, 17.331], [0.401, 9.179, 18.782], [5.551, 5.788, 18.615], [2.993, 9.094, 21.042], [1.91, 2.331, 17.133], [7.866, 6.593, 16.38], [7.916, 0.343, 22.853], [4.518, 3.819, 19.017], [1.088, 0.896, 15.962], [5.443, 0.387, 14.654], [2.665, 7.341, 22.855], [2.992, 2.096, 21.041], [1.555, 7.563, 18.642], [8.242, 9.095, 21.042], [4.592, 2.217, 14.795], [2.666, 3.844, 22.856], [3.552, 8.689, 13.8], [9.356, 0.345, 21.329], [6.537, 10.289, 17.624], [5.449, 2.012, 18.612], [9.282, 0.158, 19.245], [4.106, 0.345, 21.33], [5.474, 0.349, 22.803], [0.272, 5.599, 20.848], [8.243, 2.096, 21.04], [5.474, 7.348, 22.806], [5.081, 8.993, 18.505], [0.271, 9.098, 20.846], [6.06, 7.282, 15.264], [4.467, 5.482, 16.898], [6.771, 5.593, 22.432], [5.521, 9.098, 20.848], [4.274, 7.301, 19.236], [8.195, 8.54, 15.994], [7.916, 3.843, 22.855], [0.692, 2.328, 18.815], [2.131, 4.609, 13.912], [7.384, 2.433, 11.808], [4.72, 2.458, 16.771], [10.158, 7.068, 15.864], [7.207, 4.368, 13.78], [1.536, 9.391, 15.666], [7.366, 2.346, 18.161], [8.787, 1.271, 14.093], [6.452, 7.503, 17.937], [3.25, 9.636, 15.223], [5.494, 2.272, 12.076], [9.77, 9.403, 13.967], [10.068, 8.798, 15.556], [10.413, 1.566, 14.636], [7.247, 5.008, 17.802], [4.815, 5.908, 15.072], [2.96, 0.917, 15.025], [7.928, 0.532, 15.476], [8.576, 3.735, 17.871], [7.692, 2.673, 13.724]]}, "structure_after_r2SCAN": {"cell_angstrom": [10.5, 10.5, 28.0], "elements": "O Si Si O O Si Si O O Si O O Si O O O O O Si O O O O O O O O O Si O O Si O O O Si Si O O O Si O O O Si O O Si O O Si Si Si O Si O O O O Si O O Si Si Si O Si Si O O O O O O Hf O Hf Hf O O O O Hf Hf O Hf O O O O O O Hf Hf O O Hf Hf O O Hf O O Hf Hf O O O O Hf Hf O O Hf O O Hf O O O O O Hf O O Hf O Hf O Hf O O O O Hf O O O Hf O O O O Hf Al Ga O O Al O O Al O Al O O Al O O Ga O O Al O", "tags": "01110100000101101000111101010101000000001111011110100011100101011101100111221122212122111222121122112212222111121121112212121211122222121122112111111111111111111111", "positions_angstrom": [[0.079, 10.281, 7.496], [0.121, 5.758, 15.652], [6.876, 5.602, 10.668], [1.151, 3.776, 9.669], [1.404, 2.57, 7.293], [6.554, 3.148, 8.954], [5.028, 10.358, 6.861], [2.867, 2.865, 5.182], [10.083, 4.404, 7.516], [9.795, 4.608, 5.905], [2.537, 8.238, 8.265], [7.622, 2.475, 9.958], [1.362, 2.436, 5.671], [9.044, 8.424, 11.703], [4.587, 0.191, 10.809], [9.0, 10.304, 5.337], [7.771, 6.846, 10.144], [5.268, 10.115, 8.44], [1.043, 3.939, 8.092], [8.203, 4.44, 5.554], [8.837, 9.115, 9.089], [5.526, 6.187, 11.369], [2.172, 4.341, 12.114], [0.498, 10.273, 11.75], [4.459, 1.349, 6.557], [8.715, 1.162, 12.134], [0.972, 0.906, 5.281], [4.654, 8.112, 9.844], [0.024, 10.211, 5.859], [3.02, 6.356, 14.004], [4.045, 9.175, 6.328], [4.53, 1.82, 10.767], [6.815, 3.069, 7.337], [0.403, 8.743, 5.338], [2.076, 5.134, 7.698], [9.358, 0.05, 8.549], [3.682, 5.298, 7.92], [0.218, 3.483, 5.144], [10.279, 6.094, 5.455], [7.656, 1.917, 5.218], [4.235, 6.747, 10.574], [1.016, 7.914, 12.993], [7.458, 4.642, 11.862], [2.974, 2.219, 10.843], [0.621, 7.326, 6.078], [3.819, 5.594, 9.507], [5.138, 2.436, 9.382], [5.335, 9.559, 9.944], [6.802, 9.318, 10.588], [2.228, 7.192, 5.867], [10.367, 8.964, 12.474], [4.264, 2.882, 6.028], [7.805, 0.562, 6.082], [8.265, 0.832, 7.628], [10.151, 1.071, 11.318], [0.474, 2.392, 11.68], [6.524, 4.739, 9.344], [6.435, 10.212, 6.078], [4.238, 3.925, 7.286], [2.623, 7.669, 13.023], [4.31, 6.599, 7.166], [0.71, 7.995, 10.319], [3.308, 7.849, 6.876], [1.724, 3.22, 11.083], [1.094, 7.937, 8.865], [9.908, 0.977, 9.723], [7.058, 3.302, 5.766], [8.14, 8.407, 10.387], [3.065, 7.129, 11.577], [5.545, 3.432, 5.149], [0.199, 7.421, 7.662], [7.94, 5.644, 14.682], [1.219, 0.65, 18.453], [2.949, 3.838, 14.896], [3.912, 4.087, 21.073], [0.03, 4.089, 22.547], [8.274, 0.858, 17.255], [6.242, 9.637, 15.47], [5.327, 5.842, 20.59], [2.797, 5.836, 20.785], [2.472, 0.585, 22.596], [4.277, 9.379, 16.371], [6.575, 2.336, 22.173], [0.363, 6.125, 18.52], [8.049, 5.837, 20.785], [6.576, 9.335, 22.173], [1.608, 4.335, 18.717], [4.258, 0.597, 18.927], [0.412, 5.069, 14.267], [7.721, 7.585, 22.597], [5.28, 4.09, 22.545], [5.324, 2.339, 20.588], [2.908, 4.22, 17.017], [1.326, 9.334, 22.175], [9.521, 5.236, 16.795], [9.451, 4.109, 19.037], [1.326, 5.835, 22.176], [3.913, 7.587, 21.074], [9.403, 7.553, 18.881], [9.97, 10.206, 16.713], [1.326, 2.336, 22.173], [0.03, 0.589, 22.546], [5.452, 4.466, 14.197], [9.163, 4.086, 21.073], [9.162, 7.588, 21.073], [0.03, 7.591, 22.549], [0.075, 2.34, 20.59], [1.465, 5.689, 16.591], [9.588, 2.465, 17.104], [0.252, 9.411, 18.538], [5.404, 6.032, 18.383], [2.798, 9.336, 20.785], [1.778, 2.584, 16.921], [7.775, 6.82, 16.209], [7.722, 0.585, 22.596], [4.353, 4.044, 18.772], [0.999, 1.082, 15.817], [5.294, 0.55, 14.463], [2.471, 7.583, 22.598], [2.798, 2.338, 20.784], [1.394, 7.792, 18.428], [8.048, 9.337, 20.785], [4.474, 2.393, 14.559], [2.472, 4.086, 22.599], [3.464, 8.889, 13.602], [9.162, 0.587, 21.072], [6.385, 10.531, 17.426], [5.298, 2.229, 18.36], [9.112, 0.369, 19.009], [3.911, 0.587, 21.072], [5.28, 0.591, 22.546], [0.077, 5.841, 20.591], [8.048, 2.338, 20.783], [5.279, 7.59, 22.549], [4.942, 9.232, 18.293], [0.076, 9.34, 20.589], [5.977, 7.48, 15.06], [4.352, 5.709, 16.672], [6.577, 5.835, 22.175], [5.327, 9.34, 20.59], [4.113, 7.534, 18.984], [8.088, 8.765, 15.85], [7.722, 4.085, 22.598], [0.531, 2.596, 18.577], [2.052, 4.806, 13.752], [7.308, 2.556, 11.754], [4.596, 2.661, 16.537], [10.044, 7.276, 15.687], [7.159, 4.53, 13.661], [1.444, 9.573, 15.508], [7.212, 2.581, 17.914], [8.722, 1.415, 13.958], [6.318, 7.739, 17.734], [3.147, 9.842, 15.018], [5.403, 2.359, 12.052], [9.679, 9.581, 13.81], [9.97, 9.0, 15.391], [10.332, 1.74, 14.483], [7.12, 5.247, 17.586], [4.759, 6.091, 14.869], [2.841, 1.116, 14.83], [7.793, 0.699, 15.273], [8.42, 3.954, 17.618], [7.64, 2.832, 13.632]]}, "run_times": ["melt and quench of 2 cells with the learned potential PET-MAD, 64 runs (164 atoms): 2,020 to 6,448 s each on 4 vCPUs (AMD EPYC, Intel Xeon).", "r²SCAN relaxation, 128 runs (164 atoms): 102 to 666 s each on 16 vCPUs (AMD EPYC, Intel Xeon).", "HSE06 single point, 4 runs (164 atoms): 408 to 1,128 s each on 16 vCPUs (AMD EPYC, Intel Xeon)."]}